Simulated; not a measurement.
{"formula": "Y2SiO4Se", "space_group": "Pbcm", "property": "spin–orbit splittings at the band edges", "method": {"name": "r²SCAN with spin–orbit coupling", "program": "dft", "known_error": "In our tests on 11 semiconductors with no atom heavier than tellurium, r²SCAN's split-off energies were typically 5% under the measured ones (in Carrier and Wei, arXiv:cond-mat/0403409), while its gaps are usually too narrow, and its spin splittings have had only one test against measurement (Sakano et al., arXiv:1205.3005)."}, "notes": ["The bands, and so the gap, were made self-consistent with spin–orbit coupling, with no atom moved.", "The crystal has an inversion, which with time reversal keeps every level twofold, so no band's spins are split.", "Coordinates of k are in the reciprocal axes of the conventional cell.", "The remaining notes are on the crystal's structure and ground state.", "The gap in r²SCAN is typically 20 to 30% too narrow, by our tests."], "values": {"r²SCAN_gap_without_the_coupling_eV": 3.04, "r²SCAN_gap_with_the_coupling_eV": 3.03, "valence_top_at": "near k = (0.08, 0, 0)", "conduction_bottom_at": "zone-boundary point k = (0.5, 0, 0)", "valence_spin_splitting_meV": 0, "valence_spin_splitting_coefficient_α_eV_Å": 0, "conduction_spin_splitting_meV": 0, "conduction_spin_splitting_coefficient_α_eV_Å": 0}, "structure": {"cell": {"a": 6.01, "b": 6.942, "c": 10.796}, "sites": [["Y", "4c", 0.1082, 0.25, 0], ["Y", "4d", 0.3688, 0.5292, 0.25], ["Si", "4c", 0.6128, 0.25, 0], ["O", "8e", 0.2244, 0.5693, 0.0315], ["O", "8e", 0.4467, 0.2396, 0.6201], ["Se", "4d", 0.0751, 0.8738, 0.25]], "relaxed_in": "r²SCAN", "starting_structure": "a calculated one from the Open Quantum Materials Database"}, "ground_state": {"method": "r²SCAN", "program": "dft", "energy_above_hull_meV_per_atom": 0, "magnetic_order": "none"}, "notes_on_the_results": {"notes": ["Without the coupling, neither edge is a threefold level that lies clear of the other bands, so no split-off energy is given."]}, "run_times": {"this_property": ["r²SCAN+SOC single point with band energies (32 atoms, 24 k-points, with a search for the band edges over many further k-points): 49 s on 16 vCPUs (AMD EPYC)."]}}